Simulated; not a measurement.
{"formula": "Ag2HgSiO4", "space_group": "Fmm2", "property": "band gap under pressure", "method": {"name": "r²SCAN, from cells of slightly less and more volume with the shape and atoms relaxed, at 0 K", "program": "dft", "known_error": "In our tests of r²SCAN on nine mostly stiff crystals without moments, the gap's dE/d ln V was on average 1.0 eV from the measured one and its dE/dP 7 meV per GPa, though a soft crystal's error per GPa can be many times that."}, "notes": ["The remaining notes are on the crystal's structure and ground state.", "r²SCAN puts Cu's and Ag's filled d levels too high, so such a compound's gap is typically 0.8 to 1.5 eV too narrow, and can close."], "caution": "Some of these results are doubtful; see the notes after them.", "structure": {"cell": {"a": 6.554, "b": 6.69, "c": 10.486}, "sites": [["Ag", "8b", 0.25, 0.25, 0], ["Hg", "4a", 0, 0, 0.2172], ["Si", "4a", 0, 0, 0.7628], ["O", "8c", 0, 0.1924, 0.6644], ["O", "8d", 0.2049, 0, 0.8502]], "relaxed_in": "r²SCAN", "starting_structure": "a calculated one from the Alexandria database"}, "values": {"gap_slope_with_pressure_meV_per_GPa": 5.9, "gap_slope_with_log_volume_eV": -0.52, "least_direct_gap_slope_with_log_volume_eV": -2.32, "hydrostatic_bulk_modulus_GPa": 88.2}, "ground_state": {"method": "r²SCAN", "program": "dft", "energy_above_hull_meV_per_atom": 81, "band_gap_eV": 0.09, "band_gap_with_spin_orbit_eV": 0.0, "magnetic_order": "none"}, "notes_on_the_results": {"notes": ["With 1% less and more volume (steps of 0.01 in ln V), and the shape and atoms relaxed, the pressure changes by +0.89 and −0.87 GPa, which is a bulk modulus of 88.2 GPa. Each 1% of volume changes a by 0.71%, b by 0.16% and c by 0.13%.", "The r²SCAN gap changes by +5 meV when squeezed and by −5 meV when stretched, so dE/d ln V is −0.52 eV and dE/dP is 5.9 meV per GPa.", "The least direct gap changes by +24 meV when squeezed and by −23 meV when stretched, so its dE/d ln V is −2.32 eV and its dE/dP is 26.3 meV per GPa.", "Its elastic constants didn't settle whether the structure is mechanically stable, and these results are for it with its symmetry kept.", "A slope of under 1 eV in the volume is within the method's error, so even its sign is unsure.", "Spin–orbit coupling closes the gap in r²SCAN, so these values, which leave it out, may be far off."]}, "run_times": {"this_property": ["r²SCAN relaxation in a fixed cell, 6 runs (8 atoms, 864 k-points): from 11 s (1 step) to 32 s (5 steps) on 16 vCPUs (AMD EPYC), summing to 1.9 min.", "r²SCAN single point with band energies, 3 runs (8 atoms, 400 k-points, bands at 343 k-points): 15 to 18 s each on 16 vCPUs (AMD EPYC), summing to 51 s.", "Together these used 45 vCPU-minutes."]}}